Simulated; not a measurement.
{"series": "on several surfaces: first InCl₃ monomer binds at X–H and loses Cl as HCl; and in this step H₂O replaces the grafted group's Cl with OH, releasing HCl", "what_changes": "the surface", "about": "These values are gathered from the members' own records, and the series may have further members that aren't given here. A pair of members is compared in the methods that have both. The methods disagree on it if two put it in opposite orders, each by more than any stated margin, and it's otherwise too close to tell if one is within that margin. Signs are counted likewise. A percentage is null where the mean size is within the margin. Agreement between methods doesn't show that they're right.", "quantities": [{"quantity": "the barrier from the lowest earlier minimum on the surface to the saddle, in eV", "methods_and_checks": ["Plane-wave PAW DFT on slabs in the DFT code, with no zero-point terms. A learned potential proposed the structures, r²SCAN+rVV10 converged them, and any other method is a single point on those. This sort of step missed our check against measurements. Against 4 measured apparent activation energies, of silanes with silica's OH and of water with Al–CH₃, with zero-point terms added, r²SCAN+rVV10 was off by 0.27 eV on average (31% of their mean size), and too low in 2. On the same structures the error was 0.26 eV (30%) in HSE06-D3(BJ), 0.28 eV (33%) in rev-vdW-DF2, 0.48 eV (56%) in RPBE. Of 5 differences over 0.3 eV between those cases, r²SCAN+rVV10 had the right sign in 3, and was off by 0.45 eV (55%) on average. One reference was measured in supercritical CO₂, and one is our slope through two measured rates. No barrier of a metal precursor, or on a nitride, was checked. As a rough test of energies, one molecule's ligand exchanges in r²SCAN+rVV10 released this share of a whole cycle's measured heat, which includes the film's condensation: 72% for Al₂O₃. RPBE has no dispersion term, so can put a state that dispersion binds, as it does a large adsorbed molecule, far too high. The methods' agreement is therefore also counted without it."], "members": [{"member": "amorphous InGaZnO₄ with 6.9 OH per nm²", "note": "The path rises with no saddle."}, {"member": "hydroxylated bixbyite In₂O₃(111), with 3.4 bridging OH per nm²", "note": "Its own record lists a doubt. Its saddle is very loose, or another motion's.", "r²SCAN+rVV10": 1.75, "HSE06-D3(BJ)": 1.68, "rev-vdW-DF2": 1.52, "RPBE": 1.28, "ωB97M-V": 1.69}, {"member": "hydroxylated rutile SnO₂(110), with 4.7 terminal OH and 4.7 bridging OH per nm²", "note": "Its own record lists a doubt.", "r²SCAN+rVV10": 1.15, "HSE06-D3(BJ)": 1.14, "rev-vdW-DF2": 1.06, "RPBE": 1.11, "ωB97M-V": 1.19}, {"member": "hydroxylated wurtzite ZnO(0001), with 5.6 bridging OH per nm²", "note": "No path was found."}, {"member": "hydroxylated β-Ga₂O₃(010), with 5.8 terminal OH and 5.8 bridging OH per nm²", "note": "Its own record lists a doubt. It counts from the gas bound at another site.", "r²SCAN+rVV10": 1.09, "HSE06-D3(BJ)": 1.18, "rev-vdW-DF2": 1.01, "RPBE": 0.87, "ωB97M-V": 1.2}], "agreement": {"margin": 0.03, "all methods but RPBE": {"on_each_member's_sign": {"agree": 3, "disagree": 0}, "on_each_pair's_order": {"agree": 2, "disagree": 1}}, "all methods": {"on_each_member's_sign": {"agree": 3, "disagree": 0}, "on_each_pair's_order": {"agree": 2, "disagree": 1}}, "HSE06-D3(BJ) against r²SCAN+rVV10": {"on_each_member's_sign": {"agree": 3, "disagree": 0}, "on_each_pair's_order": {"agree": 2, "disagree": 1}, "mean_difference": 0.00333, "mean_absolute_difference_as_percent_of_the_mean_size": 4.3, "mean_absolute_difference_in_changes_between_members_as_percent_of_their_mean_size": 24.2}, "rev-vdW-DF2 against r²SCAN+rVV10": {"on_each_member's_sign": {"agree": 3, "disagree": 0}, "on_each_pair's_order": {"agree": 3, "disagree": 0}, "mean_difference": -0.133, "mean_absolute_difference_as_percent_of_the_mean_size": 10.0, "mean_absolute_difference_in_changes_between_members_as_percent_of_their_mean_size": 22.7}, "ωB97M-V against r²SCAN+rVV10": {"on_each_member's_sign": {"agree": 3, "disagree": 0}, "on_each_pair's_order": {"agree": 2, "disagree": 0, "too_close_to_tell": 1}, "mean_difference": 0.03, "mean_absolute_difference_as_percent_of_the_mean_size": 5.3, "mean_absolute_difference_in_changes_between_members_as_percent_of_their_mean_size": 25.8}, "RPBE against r²SCAN+rVV10": {"on_each_member's_sign": {"agree": 3, "disagree": 0}, "on_each_pair's_order": {"agree": 3, "disagree": 0}, "mean_difference": -0.243, "mean_absolute_difference_as_percent_of_the_mean_size": 18.3, "mean_absolute_difference_in_changes_between_members_as_percent_of_their_mean_size": 65.2}}}, {"quantity": "the largest rise on the whole way from the reactants to the products, any desorption included, in eV", "methods_and_checks": ["Plane-wave PAW DFT on slabs in the DFT code, with no zero-point terms. A learned potential proposed the structures, r²SCAN+rVV10 converged them, and any other method is a single point on those. This sort of step missed our check against measurements. Against 4 measured apparent activation energies, of silanes with silica's OH and of water with Al–CH₃, with zero-point terms added, r²SCAN+rVV10 was off by 0.27 eV on average (31% of their mean size), and too low in 2. On the same structures the error was 0.26 eV (30%) in HSE06-D3(BJ), 0.28 eV (33%) in rev-vdW-DF2, 0.48 eV (56%) in RPBE. Of 5 differences over 0.3 eV between those cases, r²SCAN+rVV10 had the right sign in 3, and was off by 0.45 eV (55%) on average. One reference was measured in supercritical CO₂, and one is our slope through two measured rates. No barrier of a metal precursor, or on a nitride, was checked. As a rough test of energies, one molecule's ligand exchanges in r²SCAN+rVV10 released this share of a whole cycle's measured heat, which includes the film's condensation: 72% for Al₂O₃. RPBE has no dispersion term, so can put a state that dispersion binds, as it does a large adsorbed molecule, far too high. The methods' agreement is therefore also counted without it."], "members": [{"member": "amorphous InGaZnO₄ with 6.9 OH per nm²", "note": "No saddle was found. Its own record lists a doubt. Its path starts with a bond already parted, so its barrier may be only a later part's. It lies at whichever site of one amorphous patch its own search chose, so a difference from another member can be that of their sites.", "r²SCAN+rVV10": 1.72, "HSE06-D3(BJ)": 1.71, "rev-vdW-DF2": 1.48, "RPBE": 0.87, "ωB97M-V": 1.65}, {"member": "hydroxylated bixbyite In₂O₃(111), with 3.4 bridging OH per nm²", "note": "Its own record lists a doubt.", "r²SCAN+rVV10": 2.05, "HSE06-D3(BJ)": 1.99, "rev-vdW-DF2": 1.79, "RPBE": 1.33, "ωB97M-V": 1.94}, {"member": "hydroxylated rutile SnO₂(110), with 4.7 terminal OH and 4.7 bridging OH per nm²", "note": "Other bonds changed too, so its value isn't this step's."}, {"member": "hydroxylated wurtzite ZnO(0001), with 5.6 bridging OH per nm²", "note": "No path was found."}, {"member": "hydroxylated β-Ga₂O₃(010), with 5.8 terminal OH and 5.8 bridging OH per nm²", "note": "Its own record lists a doubt. It counts from the gas bound at another site.", "r²SCAN+rVV10": 1.29, "HSE06-D3(BJ)": 1.3, "rev-vdW-DF2": 1.12, "RPBE": 0.87, "ωB97M-V": 1.24}], "agreement": {"margin": 0.03, "all methods but RPBE": {"on_each_member's_sign": {"agree": 3, "disagree": 0}, "on_each_pair's_order": {"agree": 3, "disagree": 0}}, "all methods": {"on_each_member's_sign": {"agree": 3, "disagree": 0}, "on_each_pair's_order": {"agree": 2, "disagree": 0, "too_close_to_tell": 1}}, "HSE06-D3(BJ) against r²SCAN+rVV10": {"on_each_member's_sign": {"agree": 3, "disagree": 0}, "on_each_pair's_order": {"agree": 3, "disagree": 0}, "mean_difference": -0.02, "mean_absolute_difference_as_percent_of_the_mean_size": 1.6, "mean_absolute_difference_in_changes_between_members_as_percent_of_their_mean_size": 9.2}, "rev-vdW-DF2 against r²SCAN+rVV10": {"on_each_member's_sign": {"agree": 3, "disagree": 0}, "on_each_pair's_order": {"agree": 3, "disagree": 0}, "mean_difference": -0.223, "mean_absolute_difference_as_percent_of_the_mean_size": 13.2, "mean_absolute_difference_in_changes_between_members_as_percent_of_their_mean_size": 11.8}, "ωB97M-V against r²SCAN+rVV10": {"on_each_member's_sign": {"agree": 3, "disagree": 0}, "on_each_pair's_order": {"agree": 3, "disagree": 0}, "mean_difference": -0.0767, "mean_absolute_difference_as_percent_of_the_mean_size": 4.5, "mean_absolute_difference_in_changes_between_members_as_percent_of_their_mean_size": 7.9}, "RPBE against r²SCAN+rVV10": {"on_each_member's_sign": {"agree": 3, "disagree": 0}, "on_each_pair's_order": {"agree": 2, "disagree": 0, "too_close_to_tell": 1}, "mean_difference": -0.663, "mean_absolute_difference_as_percent_of_the_mean_size": 39.3, "mean_absolute_difference_in_changes_between_members_as_percent_of_their_mean_size": 56.6}}}, {"quantity": "the saddle's energy from the gas, in eV", "methods_and_checks": ["Plane-wave PAW DFT on slabs in the DFT code, with no zero-point terms. A learned potential proposed the structures, r²SCAN+rVV10 converged them, and any other method is a single point on those. This sort of step missed our check against measurements. Against 4 measured apparent activation energies, of silanes with silica's OH and of water with Al–CH₃, with zero-point terms added, r²SCAN+rVV10 was off by 0.27 eV on average (31% of their mean size), and too low in 2. On the same structures the error was 0.26 eV (30%) in HSE06-D3(BJ), 0.28 eV (33%) in rev-vdW-DF2, 0.48 eV (56%) in RPBE. Of 5 differences over 0.3 eV between those cases, r²SCAN+rVV10 had the right sign in 3, and was off by 0.45 eV (55%) on average. One reference was measured in supercritical CO₂, and one is our slope through two measured rates. No barrier of a metal precursor, or on a nitride, was checked. As a rough test of energies, one molecule's ligand exchanges in r²SCAN+rVV10 released this share of a whole cycle's measured heat, which includes the film's condensation: 72% for Al₂O₃. RPBE has no dispersion term, so can put a state that dispersion binds, as it does a large adsorbed molecule, far too high. The methods' agreement is therefore also counted without it."], "members": [{"member": "amorphous InGaZnO₄ with 6.9 OH per nm²", "note": "The path rises with no saddle."}, {"member": "hydroxylated bixbyite In₂O₃(111), with 3.4 bridging OH per nm²", "note": "Its own record lists a doubt. Its saddle is very loose, or another motion's.", "r²SCAN+rVV10": 0.58, "HSE06-D3(BJ)": 0.67, "rev-vdW-DF2": 0.54, "RPBE": 0.77, "ωB97M-V": 0.64}, {"member": "hydroxylated rutile SnO₂(110), with 4.7 terminal OH and 4.7 bridging OH per nm²", "note": "Its own record lists a doubt.", "r²SCAN+rVV10": 0.14, "HSE06-D3(BJ)": 0.23, "rev-vdW-DF2": 0.22, "RPBE": 0.69, "ωB97M-V": 0.29}, {"member": "hydroxylated wurtzite ZnO(0001), with 5.6 bridging OH per nm²", "note": "No path was found."}, {"member": "hydroxylated β-Ga₂O₃(010), with 5.8 terminal OH and 5.8 bridging OH per nm²", "note": "Its own record lists a doubt.", "r²SCAN+rVV10": 0.18, "HSE06-D3(BJ)": 0.4, "rev-vdW-DF2": 0.27, "RPBE": 0.74, "ωB97M-V": 0.37}], "agreement": {"margin": 0.03, "all methods but RPBE": {"on_each_member's_sign": {"agree": 3, "disagree": 0}, "on_each_pair's_order": {"agree": 3, "disagree": 0}}, "all methods": {"on_each_member's_sign": {"agree": 3, "disagree": 0}, "on_each_pair's_order": {"agree": 2, "disagree": 0, "too_close_to_tell": 1}}, "HSE06-D3(BJ) against r²SCAN+rVV10": {"on_each_member's_sign": {"agree": 3, "disagree": 0}, "on_each_pair's_order": {"agree": 3, "disagree": 0}, "mean_difference": 0.133, "mean_absolute_difference_as_percent_of_the_mean_size": 44.4, "mean_absolute_difference_in_changes_between_members_as_percent_of_their_mean_size": 29.5}, "rev-vdW-DF2 against r²SCAN+rVV10": {"on_each_member's_sign": {"agree": 3, "disagree": 0}, "on_each_pair's_order": {"agree": 3, "disagree": 0}, "mean_difference": 0.0433, "mean_absolute_difference_as_percent_of_the_mean_size": 23.3, "mean_absolute_difference_in_changes_between_members_as_percent_of_their_mean_size": 29.5}, "ωB97M-V against r²SCAN+rVV10": {"on_each_member's_sign": {"agree": 3, "disagree": 0}, "on_each_pair's_order": {"agree": 3, "disagree": 0}, "mean_difference": 0.133, "mean_absolute_difference_as_percent_of_the_mean_size": 44.4, "mean_absolute_difference_in_changes_between_members_as_percent_of_their_mean_size": 29.5}, "RPBE against r²SCAN+rVV10": {"on_each_member's_sign": {"agree": 3, "disagree": 0}, "on_each_pair's_order": {"agree": 2, "disagree": 0, "too_close_to_tell": 1}, "mean_difference": 0.433, "mean_absolute_difference_as_percent_of_the_mean_size": 144.4, "mean_absolute_difference_in_changes_between_members_as_percent_of_their_mean_size": 84.1}}}, {"quantity": "the adsorption energy, in eV", "methods_and_checks": ["Plane-wave PAW DFT on slabs in the DFT code, with no zero-point terms. A learned potential proposed the structures, r²SCAN+rVV10 converged them, and any other method is a single point on those. This sort of step missed our check against measurements. Against 4 measured apparent activation energies, of silanes with silica's OH and of water with Al–CH₃, with zero-point terms added, r²SCAN+rVV10 was off by 0.27 eV on average (31% of their mean size), and too low in 2. On the same structures the error was 0.26 eV (30%) in HSE06-D3(BJ), 0.28 eV (33%) in rev-vdW-DF2, 0.48 eV (56%) in RPBE. Of 5 differences over 0.3 eV between those cases, r²SCAN+rVV10 had the right sign in 3, and was off by 0.45 eV (55%) on average. One reference was measured in supercritical CO₂, and one is our slope through two measured rates. No barrier of a metal precursor, or on a nitride, was checked. As a rough test of energies, one molecule's ligand exchanges in r²SCAN+rVV10 released this share of a whole cycle's measured heat, which includes the film's condensation: 72% for Al₂O₃. RPBE has no dispersion term, so can put a state that dispersion binds, as it does a large adsorbed molecule, far too high. The methods' agreement is therefore also counted without it."], "members": [{"member": "amorphous InGaZnO₄ with 6.9 OH per nm²", "note": "Its own record lists a doubt. Its path starts with a bond already parted, so its barrier may be only a later part's. It lies at whichever site of one amorphous patch its own search chose, so a difference from another member can be that of their sites.", "r²SCAN+rVV10": -1.15, "HSE06-D3(BJ)": -1.03, "rev-vdW-DF2": -0.97, "RPBE": -0.49, "ωB97M-V": -1.03}, {"member": "hydroxylated bixbyite In₂O₃(111), with 3.4 bridging OH per nm²", "note": "Its own record lists a doubt.", "r²SCAN+rVV10": -1.17, "HSE06-D3(BJ)": -1.01, "rev-vdW-DF2": -0.98, "RPBE": -0.51, "ωB97M-V": -1.04}, {"member": "hydroxylated rutile SnO₂(110), with 4.7 terminal OH and 4.7 bridging OH per nm²", "note": "Its own record lists a doubt.", "r²SCAN+rVV10": -1.01, "HSE06-D3(BJ)": -0.91, "rev-vdW-DF2": -0.84, "RPBE": -0.42, "ωB97M-V": -0.9}, {"member": "hydroxylated wurtzite ZnO(0001), with 5.6 bridging OH per nm²", "note": "In its adsorbed state a bond of the surface's own has already changed.", "r²SCAN+rVV10": -1.31, "HSE06-D3(BJ)": -1.33, "rev-vdW-DF2": -1.22, "RPBE": -0.78, "ωB97M-V": -1.2}, {"member": "hydroxylated β-Ga₂O₃(010), with 5.8 terminal OH and 5.8 bridging OH per nm²", "note": "Its own record lists a doubt.", "r²SCAN+rVV10": -0.91, "HSE06-D3(BJ)": -0.78, "rev-vdW-DF2": -0.74, "RPBE": -0.13, "ωB97M-V": -0.83}], "agreement": {"margin": 0.03, "all methods but RPBE": {"on_each_member's_sign": {"agree": 5, "disagree": 0}, "on_each_pair's_order": {"agree": 9, "disagree": 0, "too_close_to_tell": 1}}, "all methods": {"on_each_member's_sign": {"agree": 5, "disagree": 0}, "on_each_pair's_order": {"agree": 9, "disagree": 0, "too_close_to_tell": 1}}, "HSE06-D3(BJ) against r²SCAN+rVV10": {"on_each_member's_sign": {"agree": 5, "disagree": 0}, "on_each_pair's_order": {"agree": 9, "disagree": 0, "too_close_to_tell": 1}, "mean_difference": 0.098, "mean_absolute_difference_as_percent_of_the_mean_size": 9.5, "mean_absolute_difference_in_changes_between_members_as_percent_of_their_mean_size": 40.6}, "rev-vdW-DF2 against r²SCAN+rVV10": {"on_each_member's_sign": {"agree": 5, "disagree": 0}, "on_each_pair's_order": {"agree": 9, "disagree": 0, "too_close_to_tell": 1}, "mean_difference": 0.16, "mean_absolute_difference_as_percent_of_the_mean_size": 14.4, "mean_absolute_difference_in_changes_between_members_as_percent_of_their_mean_size": 21.9}, "ωB97M-V against r²SCAN+rVV10": {"on_each_member's_sign": {"agree": 5, "disagree": 0}, "on_each_pair's_order": {"agree": 9, "disagree": 0, "too_close_to_tell": 1}, "mean_difference": 0.11, "mean_absolute_difference_as_percent_of_the_mean_size": 9.9, "mean_absolute_difference_in_changes_between_members_as_percent_of_their_mean_size": 11.5}, "RPBE against r²SCAN+rVV10": {"on_each_member's_sign": {"agree": 5, "disagree": 0}, "on_each_pair's_order": {"agree": 9, "disagree": 0, "too_close_to_tell": 1}, "mean_difference": 0.644, "mean_absolute_difference_as_percent_of_the_mean_size": 58.0, "mean_absolute_difference_in_changes_between_members_as_percent_of_their_mean_size": 59.4}}}, {"quantity": "the reaction energy, in eV", "methods_and_checks": ["Plane-wave PAW DFT on slabs in the DFT code, with no zero-point terms. A learned potential proposed the structures, r²SCAN+rVV10 converged them, and any other method is a single point on those. This sort of step missed our check against measurements. Against 4 measured apparent activation energies, of silanes with silica's OH and of water with Al–CH₃, with zero-point terms added, r²SCAN+rVV10 was off by 0.27 eV on average (31% of their mean size), and too low in 2. On the same structures the error was 0.26 eV (30%) in HSE06-D3(BJ), 0.28 eV (33%) in rev-vdW-DF2, 0.48 eV (56%) in RPBE. Of 5 differences over 0.3 eV between those cases, r²SCAN+rVV10 had the right sign in 3, and was off by 0.45 eV (55%) on average. One reference was measured in supercritical CO₂, and one is our slope through two measured rates. No barrier of a metal precursor, or on a nitride, was checked. As a rough test of energies, one molecule's ligand exchanges in r²SCAN+rVV10 released this share of a whole cycle's measured heat, which includes the film's condensation: 72% for Al₂O₃. RPBE has no dispersion term, so can put a state that dispersion binds, as it does a large adsorbed molecule, far too high. The methods' agreement is therefore also counted without it."], "members": [{"member": "amorphous InGaZnO₄ with 6.9 OH per nm²", "note": "Its own record lists a doubt. Its path starts with a bond already parted, so its barrier may be only a later part's. It lies at whichever site of one amorphous patch its own search chose, so a difference from another member can be that of their sites.", "r²SCAN+rVV10": 0.57, "HSE06-D3(BJ)": 0.68, "rev-vdW-DF2": 0.51, "RPBE": 0.38, "ωB97M-V": 0.62}, {"member": "hydroxylated bixbyite In₂O₃(111), with 3.4 bridging OH per nm²", "note": "Its own record lists a doubt.", "r²SCAN+rVV10": 0.88, "HSE06-D3(BJ)": 0.98, "rev-vdW-DF2": 0.81, "RPBE": 0.82, "ωB97M-V": 0.9}, {"member": "hydroxylated rutile SnO₂(110), with 4.7 terminal OH and 4.7 bridging OH per nm²", "note": "Its own record lists a doubt.", "r²SCAN+rVV10": 0.5, "HSE06-D3(BJ)": 0.57, "rev-vdW-DF2": 0.46, "RPBE": 0.52, "ωB97M-V": 0.6}, {"member": "hydroxylated wurtzite ZnO(0001), with 5.6 bridging OH per nm²", "r²SCAN+rVV10": 0.71, "HSE06-D3(BJ)": 0.82, "rev-vdW-DF2": 0.67, "RPBE": 0.64, "ωB97M-V": 0.72}, {"member": "hydroxylated β-Ga₂O₃(010), with 5.8 terminal OH and 5.8 bridging OH per nm²", "note": "Its own record lists a doubt.", "r²SCAN+rVV10": 0.38, "HSE06-D3(BJ)": 0.52, "rev-vdW-DF2": 0.38, "RPBE": 0.39, "ωB97M-V": 0.41}], "agreement": {"margin": 0.03, "all methods but RPBE": {"on_each_member's_sign": {"agree": 5, "disagree": 0}, "on_each_pair's_order": {"agree": 9, "disagree": 0, "too_close_to_tell": 1}}, "all methods": {"on_each_member's_sign": {"agree": 5, "disagree": 0}, "on_each_pair's_order": {"agree": 8, "disagree": 1, "too_close_to_tell": 1}}, "HSE06-D3(BJ) against r²SCAN+rVV10": {"on_each_member's_sign": {"agree": 5, "disagree": 0}, "on_each_pair's_order": {"agree": 10, "disagree": 0}, "mean_difference": 0.106, "mean_absolute_difference_as_percent_of_the_mean_size": 17.4, "mean_absolute_difference_in_changes_between_members_as_percent_of_their_mean_size": 12.4}, "rev-vdW-DF2 against r²SCAN+rVV10": {"on_each_member's_sign": {"agree": 5, "disagree": 0}, "on_each_pair's_order": {"agree": 10, "disagree": 0}, "mean_difference": -0.042, "mean_absolute_difference_as_percent_of_the_mean_size": 6.9, "mean_absolute_difference_in_changes_between_members_as_percent_of_their_mean_size": 13.2}, "ωB97M-V against r²SCAN+rVV10": {"on_each_member's_sign": {"agree": 5, "disagree": 0}, "on_each_pair's_order": {"agree": 9, "disagree": 0, "too_close_to_tell": 1}, "mean_difference": 0.042, "mean_absolute_difference_as_percent_of_the_mean_size": 6.9, "mean_absolute_difference_in_changes_between_members_as_percent_of_their_mean_size": 17.4}, "RPBE against r²SCAN+rVV10": {"on_each_member's_sign": {"agree": 5, "disagree": 0}, "on_each_pair's_order": {"agree": 8, "disagree": 1, "too_close_to_tell": 1}, "mean_difference": -0.058, "mean_absolute_difference_as_percent_of_the_mean_size": 11.5, "mean_absolute_difference_in_changes_between_members_as_percent_of_their_mean_size": 41.3}}}]}